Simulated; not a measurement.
{"formula": "LaYO3", "space_group": "Ibca", "property": "core-level shift in X-ray photoemission", "of": {"line": "O 1s", "reference": "IrO₂, in space group 136"}, "method": {"name": "r²SCAN without spin–orbit coupling, with a core electron taken out of one atom in a supercell of 40 atoms, and the valence electrons relaxed (ΔSCF). Our own script subtracts the reference crystal's result", "program": "VASP 6.6.1, with our DFT code and pydefect 0.10.1 for a charged supercell's images", "known_error": "In our tests on 16 lines of oxides with a gap, 11 shifts were 0.4 to 1.5 eV above the measured ones, by 1.1 on average, and the others, which were Ti's and those of the narrow-gap Bi₂O₂Se, were up to 0.8 below them."}, "notes": ["The hole leaves the supercell charged. The screening part includes a correction of +0.61 eV for its periodic images, with the electrons' permittivity of 3.9 that our DFT code gives in r²SCAN.", "Counted from the valence band's top, as the known error's measurements of such crystals are too, a shift tells as much of that top as of the atom's charge. Counted from the Fermi level, as most spectra are, the line would lie higher by up to that top's real distance from the conduction band. The top is r²SCAN's, whose error differs between kinds of state, so a small shift between two crystals with unlike tops may be the functional's.", "The sites of O are numbered as the structure lists them, and a value without a site is the mean over its atoms.", "A positive shift is a higher binding energy than the reference's. The initial-state part is from the level's depth in the ground state, and the screening part is positive where the hole is screened less well than in the reference. Satellites, vibrations and surfaces are left out.", "The level's depth is from the crystal's own cell, and the screening part from two runs of the supercell with the same settings, with the hole and without. There the hole's atom is a species of its own, and the others may have softer PAW files.", "The reference was calculated at its measured structure.", "The remaining notes are on the crystal's structure and ground state.", "The gap in r²SCAN is typically 20 to 30% too narrow, by our tests."], "caution": "The crystal's structure or ground state is in some doubt; see the notes after the results.", "values": {"binding_energy_from_the_valence_band_top_eV": 527.39, "binding_energy_shift_eV": -2.61, "initial_state_part_eV": -4.08, "screening_part_eV": 1.47, "binding_energy_from_the_valence_band_top_by_site_eV": {"O1": 527.38, "O2": 527.33, "O3": 527.46}, "binding_energy_shift_by_site_eV": {"O1": -2.62, "O2": -2.67, "O3": -2.54}, "initial_state_part_by_site_eV": {"O1": -4.08, "O2": -4.12, "O3": -4.03}, "screening_part_by_site_eV": {"O1": 1.46, "O2": 1.45, "O3": 1.49}, "counted_from": "the valence band's top", "reference_counted_from": "the Fermi level"}, "structure": {"cell": {"a": 10.971, "b": 10.992, "c": 11.023}, "sites": [["La", "8a", 0, 0, 0], ["La", "8d", 0.25, 0.2236, 0], ["Y", "8c", 0.2182, 0, 0.25], ["Y", "8e", 0, 0.25, 0.2779], ["O", "16f", 0.098, 0.142, 0.1342], ["O", "16f", 0.1308, 0.1037, 0.8497], ["O", "16f", 0.1404, 0.1262, 0.3907]], "relaxed_in": "r²SCAN", "starting_structure": "an ordered model of a disordered alloy, made by putting other elements into a structure from the Materials Project or the Crystallography Open Database and relaxing it with the learned potential PET-OMat"}, "ground_state": {"method": "r²SCAN", "program": "our DFT code", "energy_above_hull_meV_per_atom": 32, "magnetic_order": "none"}, "notes_on_the_results": {"notes": ["The remaining notes are on the crystal's structure and ground state.", "Another structure of this formula, one from the Materials Project in space group Pnma, lies 16 meV per atom below the crystal."]}, "run_times": {"this_property": ["Our DFT code, r²SCAN DFPT permittivity and Born charges with their ground state (40 atoms, 16 k-points, further k-points of its own for the field's response): 27 s on 16 vCPUs (AMD EPYC).", "pydefect, image-charge correction: 2 s on 4 vCPUs (AMD EPYC).", "Its runs, timed or not, include those on its reference."]}}